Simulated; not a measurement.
{"formula": "SiO2", "space_group": "C2/c", "property": "spin–orbit splittings at the band edges", "method": {"name": "r²SCAN with spin–orbit coupling", "program": "dft", "known_error": "In our tests on 11 semiconductors with no atom heavier than tellurium, r²SCAN's split-off energies were typically 5% under the measured ones (in Carrier and Wei, arXiv:cond-mat/0403409), while its gaps are usually too narrow, and its spin splittings have had only one test against measurement (Sakano et al., arXiv:1205.3005)."}, "notes": ["The bands, and so the gap, were made self-consistent with spin–orbit coupling, with no atom moved.", "The crystal has an inversion, which with time reversal keeps every level twofold, so no band's spins are split.", "Coordinates of k are in the reciprocal axes of the conventional cell.", "The remaining notes are on the crystal's structure and ground state.", "The gap in r²SCAN is typically 20 to 30% too narrow, by our tests."], "values": {"r²SCAN_gap_without_the_coupling_eV": 6.59, "r²SCAN_gap_with_the_coupling_eV": 6.59, "valence_top_at": "near k = (0.99, 0.36, 0.01)", "conduction_bottom_at": "Γ", "valence_spin_splitting_meV": 0, "valence_spin_splitting_coefficient_α_eV_Å": 0, "conduction_spin_splitting_meV": 0, "conduction_spin_splitting_coefficient_α_eV_Å": 0}, "measured": ["Measured on SiO2 (amorphous, fused silica): band gap 9.0 eV (298 K).", "Measured on SiO2 (phase not stated): band gap 9.0 eV (indirect).", "Measured on SiO2 (amorphous): band gap 8.9 eV (approximate)."], "structure": {"cell": {"a": 13.793, "b": 4.868, "c": 8.713, "beta": 128.86}, "sites": [["Si", "4e", 0, 0.0315, 0.25], ["Si", "8f", 0.1666, 0.2519, 0.1536], ["O", "8f", 0.0642, 0.2247, 0.1861], ["O", "8f", 0.1056, 0.161, 0.9317], ["O", "8f", 0.212, 0.4331, 0.6869]], "relaxed_in": "r²SCAN", "starting_structure": "a measured one from the Crystallography Open Database"}, "ground_state": {"method": "r²SCAN", "program": "dft", "energy_above_hull_meV_per_atom": 0, "magnetic_order": "none"}, "notes_on_the_results": {"notes": ["Without the coupling, neither edge is a threefold level that lies clear of the other bands, so no split-off energy is given."]}, "run_times": {"this_property": ["r²SCAN+SOC single point with band energies (18 atoms, 45 k-points, with a search for the band edges): 3.5 min on 16 vCPUs (AMD EPYC)."]}}